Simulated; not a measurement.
{"formula": "CsRb2ThBr8", "space_group": "P2/m", "property": "relaxed structure and formation energy", "method": {"name": "r²SCAN+rVV10", "program": "our DFT code"}, "notes": ["A learned potential took the relaxation's first steps, and DFT finished it. No distortion of lower symmetry was looked for, except any that an order of spins or orbitals brings, so the crystal may be unstable against one.", "The values with spin–orbit coupling rest on a further run, with no atom moved. All the others leave it out. In our tests on ThN and ThTe, the coupling raised the formation energy by 0.01 eV per atom in our DFT code, but by 0.06 and 0.03 in VASP.", "The hull is built from a list of measured and predicted phases of these elements, in the same method. Most of those were relaxed by a learned potential and then loosely by DFT, which in a few left the potential's cell as it was.", "In our tests the cohesive energies of Th to Cm missed by up to 1 eV per atom.", "The states at the Fermi level are averaged over about 0.1 eV.", "A label such as Br1 counts that element's sites, in the structure's order.", "The formation energy is relative to bcc Cs, bcc Rb, fcc Th and solid Br₂.", "Our list of phases has no other structure of this formula, so none was compared.", "Thorium has no stable isotope, so this crystal is radioactive."], "caution": "Some of these results are doubtful; see the notes after them.", "values": {"formation_energy_eV_per_atom": -1.854, "energy_above_hull_meV_per_atom": 37, "cohesive_energy_eV_per_atom": 3.57, "band_gap_eV": 0.0, "states_at_fermi_level_per_eV_per_atom": 0.05, "unenhanced_sommerfeld_coefficient_mJ_per_K2_per_mol_of_atoms": 0.11, "density_g_per_cm3": 4.46, "volume_Å3_per_atom": 36.49, "magnetic_order": "none", "formation_energy_with_spin_orbit_eV_per_atom": -1.853, "band_gap_with_spin_orbit_eV": 0.0, "states_at_fermi_level_with_spin_orbit_per_eV_per_atom": 0.05, "dimensions_of_bonding": 3, "is_polar": false, "nearest_neighbours_Å": {"Th–Br": 2.83, "Br–Br": 2.96, "Rb–Br": 3.31, "Cs–Br": 3.79}, "neighbours": {"Cs": "12 Br at 3.79 to 4.11 Å [distorted CsBr₁₂ icosahedron]", "Rb": "10 Br at 3.31 to 3.89 Å", "Th": "6 Br (4 at 2.83 and 2 at 2.85 Å) [ThBr₆ octahedron, angles 85 to 95°]", "Br1": "1 Th at 2.85 Å, 2 Cs at 3.79 and 3.81 Å and 2 Rb at 3.89 Å", "Br2": "2 Br at 2.96 and 3.11 Å, 2 Rb at 3.31 and 3.33 Å and 2 Cs at 4.11 Å", "Br3": "1 Th at 2.83 Å, 3 Rb (1 at 3.53, 1 at 3.55 and 1 at 3.60 Å) and 1 Cs at 4.00 Å"}, "lowest_mixture_of_other_formulas": [{"formula": "Cs2ThBr6", "space_group": "P-3m1", "share_of_atoms": 0.375, "formation_energy_eV_per_atom": -2.087, "structure_is_by_analogy": true}, {"formula": "Rb2ThBr6", "space_group": "C2/c", "share_of_atoms": 0.375, "formation_energy_eV_per_atom": -2.041, "structure_is_from": "our own calculations"}, {"formula": "RbBr3", "space_group": "Pnma", "share_of_atoms": 0.167, "formation_energy_eV_per_atom": -1.063, "structure_is_by_analogy": true}, {"formula": "RbBr", "space_group": "Pm-3m", "share_of_atoms": 0.083, "formation_energy_eV_per_atom": -1.985, "structure_is_from": "the Materials Project"}], "energy_above_that_mixture_meV_per_atom": 37}, "structure": {"cell": {"a": 6.066, "b": 7.67, "c": 9.887, "beta": 107.84}, "sites": [["Cs", "1a", 0, 0, 0], ["Rb", "2n", 0.3411, 0.5, 0.6882], ["Th", "1g", 0.5, 0, 0.5], ["Br", "2m", 0.3804, 0, 0.757], ["Br", "2n", 0.2438, 0.5, 0.0004], ["Br", "4o", 0.1806, 0.2627, 0.3667]], "relaxed_in": "r²SCAN+rVV10", "before_relaxation": {"source": "a calculated one from the Alexandria database", "space_group": "P-1", "cell": {"a": 6.169, "b": 7.977, "c": 10.389, "alpha": 89.84, "beta": 72.84, "gamma": 89.97}, "sites": [["Cs", "1a", 0, 0, 0], ["Rb", "2i", 0.3468, 0.498, 0.3067], ["Th", "1b", 0, 0, 0.5], ["Br", "2i", 0.1864, 0.2556, 0.6255], ["Br", "2i", 0.1906, 0.7382, 0.6183], ["Br", "2i", 0.2451, 0.5, 0.9998], ["Br", "2i", 0.3621, 0.0066, 0.253]]}}, "notes_on_the_results": {"notes": ["The crystal's relaxation began in space group P-1 with 12 atoms in the primitive cell, and ended within 0.03 Å of the higher symmetry of space group P2/m.", "The RbBr in the mixture lies 3 meV per atom below its usual form, which is in space group Fm-3m (COD 9009737).", "No moments survive from a start with parallel spins.", "Its Fermi level lies about 1.1 eV below a gap of about 1.7 eV, with 1 hole between them for every 12 atoms.", "In our runs, under 1% of the halogen-rich crystals that began from a measured structure were metals without moments. So the real crystal may distort, split its valences or take moments, and have a gap, though HSE06 seldom opened one in such a metal's own structure."], "on_the_method": {"known_error": "On compounds with a large volume per atom in our tests, it missed measured formation enthalpies by 0.06 eV per atom and volumes by 1.7% on average. Its competing phases and elements may have used any of our builds. Put on one zero, their energies agreed within 0.13 meV per atom in nine of ten, but about one magnetic run in fifty ended in another state."}}, "run_times": {"relaxation_and_ground_state": ["The learned potential PET-MAD, first guess at the structure, which DFT may not use (12 atoms): 13 s on 4 vCPUs (Intel Xeon).", "Our DFT code, r²SCAN+rVV10 single point, 3 runs (12 atoms): from 5 s (48 k-points, spin-polarised, light settings) to 10 s (24 k-points, spin-polarised) on 16 vCPUs, summing to 23 s.", "Our DFT code, r²SCAN+rVV10 relaxation, 2 runs (12 atoms): 22 s (90 k-points, 8 steps) and 40 s (224 k-points, 2 steps) on 16 vCPUs (Intel Xeon).", "Our DFT code, r²SCAN+rVV10 single point with band energies (12 atoms, 120 k-points, bands at 319 k-points): 13 s on 16 vCPUs (AMD EPYC).", "Our DFT code, r²SCAN+rVV10 single point with density of states (12 atoms, 48 k-points, 384-point k-mesh for the density of states): 17 s on 16 vCPUs (Intel Xeon).", "Our DFT code, r²SCAN+rVV10+SOC single point with density of states (12 atoms, 48 k-points, 384-point k-mesh for the density of states): 62 s on 16 vCPUs (Intel Xeon).", "Together these used 48 vCPU-minutes."]}}